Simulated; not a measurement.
{"formula": "SrNb6O16", "space_group": "Amm2", "property": "dielectric response", "method": {"name": "r²SCAN perturbation theory, at 0 K", "program": "dft"}, "notes": ["The indices and the reflectance, at normal incidence, hold well below the gap and above the vibrations, and the polarisability is by Clausius and Mossotti's relation. A single permittivity is a mean over directions, and the single index and the reflectance follow from the mean electronic permittivity. The principal indices are listed lowest first, and the birefringence is their spread.", "Tensors have x along a and y in the plane of a and b, and a Born tensor is that of the atom at its site's listed position, with a row for each direction of the field. An element's sites are numbered in the structure's order.", "The listed frequencies are harmonic, at Γ and transverse, with each degenerate set given once, and a negative one is imaginary. Stability away from Γ wasn't calculated.", "The remaining notes are on the crystal's structure and ground state.", "The gap in r²SCAN is typically 20 to 30% too narrow, by our tests."], "values": {"static_permittivity": null, "electronic_permittivity": 5.73, "ionic_permittivity": null, "refractive_index": 2.39, "principal_refractive_indices": [2.243, 2.311, 2.61], "birefringence": 0.367, "reflectance_below_the_gap": 0.169, "electronic_polarisability_Å3_per_formula_unit": 43.4, "static_permittivity_tensor": null, "electronic_permittivity_tensor": [[6.81, 0, 0], [0, 5.03, 0], [0, 0, 5.34]], "born_charges_e": [{"site": "Sr", "mean": 2.72, "tensor": [[2.4, 0, 0], [0, 2.36, 0], [0, 0, 3.4]]}, {"site": "Nb1", "mean": 7.95, "tensor": [[9.47, 0, 0], [0, 6.77, 0], [0, 0, 7.61]]}, {"site": "Nb2", "mean": 7.23, "tensor": [[10.81, 0, 0], [0, 5.19, 0], [0, 0, 5.69]]}, {"site": "Nb3", "mean": 7.86, "tensor": [[9.07, 0, 0], [0, 7.57, -0.44], [0, 0.95, 6.93]]}, {"site": "Nb4", "mean": 8.7, "tensor": [[10.64, 0, 0], [0, 7.16, 1.15], [0, 1.18, 8.3]]}, {"site": "O1", "mean": -3.39, "tensor": [[-7.37, 0, 0], [0, -1.26, 0], [0, 0, -1.55]]}, {"site": "O2", "mean": -3.63, "tensor": [[-8.73, 0, 0], [0, -1.03, 0], [0, 0, -1.14]]}, {"site": "O3", "mean": -3.23, "tensor": [[-1.39, 0, 0], [0, -4.77, 0], [0, 0, -3.54]]}, {"site": "O4", "mean": -3.15, "tensor": [[-2.03, 0, 0], [0, -5.54, 0], [0, 0, -1.89]]}, {"site": "O5", "mean": -3.33, "tensor": [[-7.13, 0, 0], [0, -1.61, 0.23], [0, 0.01, -1.26]]}, {"site": "O6", "mean": -3.66, "tensor": [[-8.33, 0, 0], [0, -1.22, -0.16], [0, -0.17, -1.42]]}, {"site": "O7", "mean": -2.76, "tensor": [[-1.29, 0, 0], [0, -3.68, -1.23], [0, -0.65, -3.3]]}, {"site": "O8", "mean": -3.07, "tensor": [[-1.85, 0, 0], [0, -4.84, 1.13], [0, 1.25, -2.52]]}, {"site": "O9", "mean": -2.82, "tensor": [[-1.17, 0, 0], [0, -1.01, -0.15], [0, 0.16, -6.29]]}, {"site": "O10", "mean": -3.16, "tensor": [[-1.52, 0, 0], [0, -3.22, 0.15], [0, 0.67, -4.72]]}], "infrared_active_frequencies_cm-1": [-204, -162, -74, -42, 44, 98, 101, 113, 126, 134, 139, 141, 145, 163, 169, 173, 186, 195, 197, 204, 212, 213, 228, 247, 259, 266, 267, 285, 300, 310, 319, 328, 334, 337, 352, 368, 372, 399, 408, 414, 427, 453, 454, 461, 487, 513, 515, 524, 532, 575, 576, 629, 645, 675, 803, 841, 871, 872], "permittivity_that_each_adds": null, "other_optical_frequencies_cm-1": [-149, -37, 191, 252, 264, 306, 448, 470], "highest_polar_longitudinal_frequency_cm-1": 942}, "structure": {"cell": {"a": 3.862, "b": 10.361, "c": 14.839}, "sites": [["Sr", "2a", 0, 0, -0.0005], ["Nb", "2b", 0.5, 0, 0.1914], ["Nb", "2b", 0.5, 0, 0.4051], ["Nb", "4e", 0.5, 0.1817, 0.8368], ["Nb", "4e", 0.5, 0.1868, 0.5837], ["O", "2a", 0, 0, 0.1747], ["O", "2a", 0, 0, 0.396], ["O", "2b", 0.5, 0, 0.5417], ["O", "2b", 0.5, 0, 0.8864], ["O", "4d", 0, 0.1716, 0.86], ["O", "4d", 0, 0.186, 0.5861], ["O", "4e", 0.5, 0.1242, 0.2879], ["O", "4e", 0.5, 0.1277, 0.0844], ["O", "4e", 0.5, 0.1483, 0.7145], ["O", "4e", 0.5, 0.1926, 0.4451]], "relaxed_in": "r²SCAN", "starting_structure": "a calculated one from the Materials Project"}, "ground_state": {"method": "r²SCAN", "program": "dft", "energy_above_hull_meV_per_atom": 19, "magnetic_order": "none"}, "notes_on_the_results": {"notes": ["The static permittivity is too unsure to count as a result. A vibration at Γ is imaginary, at 204i cm⁻¹, so in r²SCAN the crystal would distort, unless zero-point motion or heat holds it. The ions' response holds only at a minimum. Moving the atoms along the vibration at 204i cm⁻¹ would lower the space group to Cm. From the electrons and the real vibrations alone, the static permittivity would be 16.4 along a, 178 along b and 77.7 along c, with a mean of 90.8.", "The lowest optical vibration's kinetic energy is 51% O and 48% Nb, and the highest one's 96% O.", "By site, the lowest vibration's kinetic energy is 34% Nb2, 17% O2 and 14% Nb4."], "on_the_method": {"known_error": "In our tests against measurements, in r²SCAN, electronic permittivities over 5, in transition metals' compounds, were typically 16% too high (12 crystals)."}}, "run_times": {"this_property": ["r²SCAN DFPT Γ-point phonons, permittivity and Born charges with their ground state (23 atoms, 63 k-points, 128-point k-mesh for the field's response in a reduced basis): 10 min on 16 vCPUs (AMD EPYC)."]}}